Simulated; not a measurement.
{"formula": "ZrB12", "space_group": "Fm-3m", "property": "a first look at the mean thermal expansion and, from orthorhombic up, each axis's", "method": {"name": "quasi-harmonic phonons in a learned potential, starting from the crystal as relaxed in r²SCAN", "program": "the learned potential PET-MAD", "settings": {"potential": "PET-MAD"}, "run_in": "PET-MAD", "by_quantity": ["bulk modulus: PET-MAD, Reuss's bound at 300 K, on a structure that the potential relaxed and DFT didn't", "Grüneisen parameter, linear thermal expansion: PET-MAD, quasi-harmonic to first order, on a structure that the potential relaxed and DFT didn't, at 300 K", "heat capacity: PET-MAD, quasi-harmonic to first order, at constant pressure, on a structure that the potential relaxed and DFT didn't, at 300 K", "mean linear thermal expansion: PET-MAD, quasi-harmonic to first order, on a structure that the potential relaxed and DFT didn't"], "in_general": "The potential, not DFT, relaxes the crystal, whose phonons are calculated with it pulled and pushed. Grüneisen's relation gives the expansion, at the volume of 0 K. A potential's phonons can change erratically with strain. Which axis expands most is often wrong. The potential gives the forces and stresses. Our own scripts relax the crystal and take its compliance and force constants by finite differences, phonopy interpolates those, and the scripts sum over the modes.", "caveats": ["This first-order formula was chosen here over the full quasi-harmonic one because it matched measured expansions better, and this crystal may have been among those compared."]}, "structure": {"cell": {"a": 7.393}, "sites": [["Zr", "4a", 0, 0, 0], ["B", "48i", 0.5, 0.1696, 0.1696]], "relaxed_in": "r²SCAN", "starting_structure": "a measured one from the Crystallography Open Database"}, "values": {"mean_linear_thermal_expansion_at_300_K_by_a_learned_potential_in_10⁻⁶/K": 4.1, "mean_linear_thermal_expansion_from_300_to_1000_K_by_a_learned_potential_in_10⁻⁶/K": 6.8, "mean_Grüneisen_parameter_at_300_K_by_a_learned_potential": 0.94, "thermal_pressure_coefficient_at_300_K_by_a_learned_potential_in_MPa/K": 2.51, "Reuss_bulk_modulus_at_300_K_by_a_learned_potential_in_GPa": "202.6 (and 211.3 at 0 K without vibrations)", "heat_capacity_at_constant_pressure_at_300_K_by_a_learned_potential_in_J/(K·mol_of_atoms)": 12.8, "thermal_expansion_along_a_at_300_K_by_a_learned_potential_in_10⁻⁶/K": 4.1, "thermal_expansion_along_b_at_300_K_by_a_learned_potential_in_10⁻⁶/K": 4.1, "thermal_expansion_along_c_at_300_K_by_a_learned_potential_in_10⁻⁶/K": 4.1}, "notes_on_the_results": {"notes": ["Thermal expansion, quasi-harmonic to first order, in the learned potential PET-MAD, which learned r²SCAN. The potential itself relaxed the crystal, to 7.79 Å³ per atom, and every value here is for that structure, which DFT didn't relax. The phonons are on a dense mesh, with the crystal pulled and pushed a little. It leaves out electrons, spins, defects, melting and other changes of phase, and any anharmonicity beyond the modes' shift with strain.", "At 300 K the mean linear coefficient is 4.1 × 10⁻⁶/K. The mean coefficient is 1.3 at 100 K, 2.5 at 200 K, 5.4 at 400 K, 6.3 at 500 K, 7.4 at 700 K, 8.1 at 1000 K and 8.4 at 1300 K, and averages 6.8 from 300 to 1000 K. The modes and the stiffness are kept as at 0 K, so a real crystal's coefficient usually rises further when hot.", "At 300 K the coefficient is the mean Grüneisen parameter, 0.94, times the heat capacity, 2.69 J/(K cm³), over three times the bulk modulus, 203.7 GPa by Reuss's bound, all at the volume that zero-point motion gives at 0 K. The first two multiply to the thermal pressure coefficient, by which the pressure rises at fixed volume: 2.51 MPa/K.", "The lowest third of the modes, at 306 cm⁻¹ on average and with 77% of their kinetic energy on B, have a Grüneisen parameter of 0.75, and add 1.8 × 10⁻⁶/K to the mean coefficient. For the middle third (648 cm⁻¹, 100% on B) those are 1.09 and 1.5, and for the highest (936 cm⁻¹, 100% on B) 1.28 and 0.9.", "Zero-point motion changes the static crystal's volume by +1.27%, and warming to 300 K by a further +0.17%. That takes the bulk modulus from the static crystal's 211.3 GPa to 202.6. The heat capacity at 300 K is 12.8 J/(K·mol of atoms) at constant volume, and 12.8 at constant pressure."]}, "run_times": {"this_calculation": ["The learned potential PET-MAD, relaxation (13 atoms): 11 s on 4 vCPUs (AMD EPYC).", "The learned potential PET-MAD, relaxation, and quasi-harmonic phonons in supercells (13-atom unit cell): 60 s on 4 vCPUs (AMD EPYC).", "Together these used 4.7 vCPU-minutes."]}}